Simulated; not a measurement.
{"formula": "CoRu3", "space_group": "P-6m2", "property": "magnetic ground state among collinear orders", "method": {"name": "r²SCAN", "program": "dft", "known_error": "On metals of V to Ni other than oxides and halides in our tests, it told rightly whether a magnet has a net moment or is an antiferromagnet in 82 of 96, made strong magnets' net moments 14% too large on average, and gave moments to 13 of 22 that have no magnetic order. Its competing phases and elements may have used one too. Put on one zero, their energies agreed within 0.13 meV per atom in nine of ten, but about one magnetic run in fifty ended in another state."}, "notes": ["The moments are spins alone, and a site's is that within a sphere whose radius is about 0.4 of its atom's shortest bond.", "A label such as Ru1 counts that element's sites, in the structure's order.", "Moments that are too large can reverse the polarisation's sign, as they do in iron.", "r²SCAN puts the magnetic metals Cr, Fe and Co too low in energy beside many of their compounds, so one that has been made can seem unstable, most of all where that element is among its competing phases.", "In our tests r²SCAN made most magnetic metals' net moments too large, a few by over half. A weak moment can be several times too large, and even a large one may not be real."], "caution": "Some of these results are doubtful; see the notes after them.", "values": {"magnetic_order": "ferromagnetic", "kind_of_order_is_decided_in_this_method": true, "net_moment_μB_per_formula_unit": 1.66, "magnetisation_T": 0.37, "site_moments_μB": {"Co": 1.82, "Ru1": -0.18, "Ru2": 0.08}, "spin_polarisation_at_fermi_level_percent": -15, "list_of_orders": [{"order": "parallel spins", "energy_meV_per_magnetic_atom": 0}, {"order": "spins opposed in none of the Co–Co pairs at 2.68 Å, none at 4.64 Å and half at 8.33 Å", "energy_meV_per_magnetic_atom": 9.8}, {"order": "spins opposed in none of the Co–Co pairs at 2.68 Å, none at 4.64 Å and all at 8.33 Å", "energy_meV_per_magnetic_atom": 24}, {"order": "spins opposed in 1/3 of the Co–Co pairs at 2.68 Å, 2/3 at 4.64 Å and all at 8.33 Å", "energy_meV_per_magnetic_atom": 52}]}, "structure": {"cell": {"a": 2.677, "c": 8.337}, "sites": [["Co", "1a", 0, 0, 0], ["Ru", "1b", 0, 0, 0.5], ["Ru", "2h", "1/3", "2/3", 0.2462]], "relaxed_in": "r²SCAN", "starting_structure": "an ordered model of a disordered alloy, made by putting other elements into a structure from the Materials Project or the Crystallography Open Database and relaxing it with the learned potential PET-OMat"}, "ground_state": {"method": "r²SCAN", "program": "dft", "energy_above_hull_meV_per_atom": 108}, "notes_on_the_results": {"notes": ["By their coarse meshes of k-points, the list's energies can be several meV off.", "The polarisation is averaged over about 0.1 eV, and is negative since it favours the minority spin.", "This is the lowest state found from eight collinear starts. The list's distances and energies, per Co, are from rougher runs with fewer k-points, on the structure relaxed from parallel spins. With the two compared states relaxed and with the full k-points, the best other state of short period lies 22 meV per Co higher. An order that turns over less often, as with two layers up and two down, lies closer to parallel spins, at +9.4 meV per Co with the full k-points, but isn't counted as the best other state. The list leaves out further states, from +66 up."]}}